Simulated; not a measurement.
{"fragment": "Mo(CO)4", "formula": "MoC4O4", "face": "tetragonal MoSi₂(112)", "about": "Part of a network of reactions for the thermal atomic layer deposition of MoSi2 on itself. The slab was cut from the crystal at rev-vdW-DF2's lattice (a = 3.215, c = 7.867 Å), and is 8.3 Å thick, with its lowest 57% of atoms held and Si outermost. In rev-vdW-DF2 it had the lowest surface energy of 19 endings of 9 low-index faces that aren't polar, each in its smallest cell, at chemical potentials midway between those of the film's equilibria with its two neighbouring solids. In rev-vdW-DF2's tests of this slab with Cl, CO and an adatom, a finer k-mesh than the energies' moved an energy of adsorption by up to 0.02 eV (1.8%), a wider cell (where the site was the same) by 0.03 eV (2.3%), and more held layers by 0.09 eV (7.4%), where the percentages are of those energies' mean size. Its outer atoms shift off their symmetric places, in patterns that lie within 0.02 eV a cell of one another. The film is taken to be this form of the crystal, though it may grow in another, or be amorphous.", "method": "Plane-wave PAW DFT. rev-vdW-DF2 made the structures and vibrations, from starts that learned potentials proposed, and r²SCAN+rVV10, optB88-vdW and RPBE are single points on those structures. optB88-vdW is close kin to rev-vdW-DF2, so their agreement shows little, and RPBE has no dispersion, so it binds large fragments too weakly. A star marks what is adsorbed. Each fragment is alone in its cell on a clean face, where a film that grows is crowded and rough. Energies are electronic, with no zero-point energy unless they say so. The slab is Mo24Si60, with its lowest 48 atoms held, in a cell of 1.24 nm² by 25 Å, with a dipole correction. Its k-mesh is 2×2 shifted for structures and 3×3 for energies, which are extrapolated from a Gaussian smearing of 0.2 eV. Each energy had a search for lower electronic states. rev-vdW-DF2's also tested for a magnet, and the other methods have spin only where it found one. Free molecules and solids were relaxed in rev-vdW-DF2 too, in cells and meshes of their own, and each method has one cutoff for them and the slab. Atoms count as bonded within 1.22 times the sum of their covalent radii plus 0.1 Å, and hollows of different stacking aren't told apart. Wavenumbers are with the slab held still, so by the reduced mass the stretch of a bond to one of its atoms is too low, by up to about half where that atom is much the lighter.", "search": "The learned potential PET-MAD relaxed 112 starts, which were made by docking it at random sites. It then tried 96 changes to the lowest. Another learned potential relaxed 144 more starts. DFT relaxed 4 of the proposed structures.", "known_errors": ["Against 9 binding energies of H, O and small molecules on Ru, Rh and Ir, derived from measurements, the mean absolute error was 0.33 eV (29% of the mean size) in rev-vdW-DF2, 0.49 (43%) in r²SCAN+rVV10, 0.33 (29%) in optB88-vdW and 0.29 (25%) in RPBE. In rev-vdW-DF2, all of them were too strong. RPBE's error is mostly that of NH₃ and two alkanes, which it binds too weakly or not at all. In rev-vdW-DF2, 7 differences between them of over 0.2 eV (0.61 on average) were 25% off, and 100% had the right sign. So rev-vdW-DF2 missed our pass mark (0.2 eV and 25%, with differences under 50% off and 85% right in sign). Trends between faces are barely tested. No measured case had a halogen, a precursor or a large ligand, or was on Mo or a compound.", "In all 26 whole reactions that were checked against tabulated enthalpies (of metal halides, carbonyls and RuO₄), all four methods put the way from the gaseous precursor to the film too far uphill, by a mean 1.6 to 1.9 eV a molecule (47% to 57% of the mean size). Their spread doesn't show this error, and how it's shared among the steps is unknown.", "A random 75 early fragments were searched again, about three times as hard and from another seed. In rev-vdW-DF2 that found a state over 0.1 eV lower (3% of a mean formation energy) in 6 of them, by at most 0.8 eV. The larger ones among them had had about 50 to 65 starts on PET-MAD, where later ones have 112."], "first_starts_that_became_something_else_on_PET-MAD": {"Mo(CO)3* + CO*": 10, "Mo(OCCO)(CO)2*": 6}, "formation_energy_eV": {"reaction": "Mo(solid) + 4 CH4(g) + 4 H2O(g) → Mo(CO)4* + 12 H2(g)", "rev-vdW-DF2": 6.0, "r²SCAN+rVV10": 6.95, "optB88-vdW": 5.68, "RPBE": 7.49, "range": "1.81 eV, 28% of their mean size (1.27 eV without RPBE)", "signs": "agree"}, "in_rev-vdW-DF2": {"bonded": "Mo to 1 Mo and 5 Si; C to 1 Mo and 2 Si; O to 1 Si", "bonds_to_the_slab_Å": {"Mo1–Si(s)": [2.74, 2.76, 2.8, 2.86, 2.92], "Mo1–Mo(s)": [3.16], "C6–Si(s)": [1.89, 2.18], "C6–Mo(s)": [2.13], "O7–Si(s)": [1.74]}, "own_bonds_Å": {"Mo1–C2": 2.0, "C2–O3": 1.15, "Mo1–C4": 2.02, "C4–O5": 1.15, "Mo1–C6": 2.33, "C6–O7": 1.39, "Mo1–C8": 2.0, "C8–O9": 1.16}, "bader_charge_e": -1.74, "bader_charges_e": {"Mo1": 1.04, "C2": 0.85, "O3": -1.09, "C4": 0.85, "O5": -1.1, "C6": -0.67, "O7": -1.26, "C8": 0.76, "O9": -1.1}, "work_function_eV": {"clean": 4.58, "with_it": 4.93}, "d_band_centre_of_the_bonded_atoms_when_clean_eV": -0.28, "largest_move_of_a_slab_atom_Å": 0.39, "poses_and_their_eV_above_it_on_the_structures_mesh": [["Mo to 1 Mo and 5 Si; C to 1 Mo and 2 Si; O to 1 Si", 0.0], ["Mo to 1 Mo and 3 Si", 0.28]], "structure_Å": "Mo1 0.00 0.00 1.03; C2 1.11 -0.97 2.38; O3 1.76 -1.47 3.19; C4 -0.11 1.59 2.27; O5 -0.16 2.46 3.02; C6 2.19 0.66 0.59; O7 3.22 0.91 1.49; C8 -1.51 -0.70 2.14; O9 -2.29 -1.15 2.87; Si(s) -0.17 0.14 -1.72; Mo(s) 2.25 -0.62 -1.11; Si(s) -1.78 -1.56 -0.46; Si(s) 1.39 2.00 -0.47; Si(s) 0.79 -2.40 -0.03; Si(s) -2.55 1.00 0.02; Si(s) 4.33 0.74 0.16"}, "doubts": ["Some of these results are doubtful; see the notes after them."], "notes_on_the_results": {"doubts": ["In DFT 1 of its 4 starts didn't stay whole, and the lowest of those became Mo(CO)3* + CO*, so this minimum may be a high and short-lived one, whose energy is no guide to how strongly the face binds it."]}, "run_times": ["a search for a fragment's poses with the learned potential PET-MAD (93 atoms): 1,147 s on 16 vCPUs (AMD EPYC).", "relaxations with a learned potential, and not DFT (93 atoms): 36 s on one shared H100.", "rev-vdW-DF2 relaxation of a slab, 5 runs (84 to 93 atoms): 23 to 296 s each on 16 vCPUs (AMD EPYC, Intel Xeon).", "rev-vdW-DF2 single point on a slab, with a search for lower electronic states, 3 runs (84 to 93 atoms): 16 to 225 s each on 16 vCPUs (AMD EPYC).", "r²SCAN+rVV10 single point on a slab, with a search for lower electronic states, 2 runs (84 to 93 atoms): 92 to 177 s each on 16 vCPUs (AMD EPYC).", "optB88-vdW single point on a slab, with a search for lower electronic states, 2 runs (84 to 93 atoms): 29 to 65 s each on 16 vCPUs (AMD EPYC).", "RPBE single point on a slab, with a search for lower electronic states, 2 runs (84 to 93 atoms): 41 to 43 s each on 16 vCPUs (AMD EPYC).", "rev-vdW-DF2 force constants of an adsorbate by finite differences in the DFT code, 2 runs (93 atoms): 406 to 558 s each on 16 vCPUs (AMD EPYC, Intel Xeon)."]}